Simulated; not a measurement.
{"formula": "CsBa2CoO4", "space_group": "Cmcm", "property": "refractive index and optical absorption", "method": {"name": "r²SCAN+U by independent particles, moved to HSE06's gap, without excitons, local fields, phonons or spin–orbit coupling", "program": "dft", "known_error": "We have no test on magnets, and in our tests on 54 other crystals with direct gaps over 1.2 eV, it missed the refractive index measured below the gap by 3% on average."}, "notes": ["In a magnet one shift for all transitions is crude, and those within an ion's own shell, which colour many such crystals, are missing.", "The onsets share the error of HSE06's gap. In our tests on 44 magnetic insulators of 3d metals, HSE06 missed the measured gap, mostly an edge of absorption, by 0.7 eV on average, and was usually too wide.", "The remaining notes are on the crystal's structure and ground state.", "In our tests on oxides, the gap in r²SCAN with a U missed measured ones by 0.5 eV on average, and was about as often too wide as too narrow.", "r²SCAN+U can choose the wrong magnetic order, or give one to a crystal that really has none."], "caution": "Some of these results are doubtful; see the notes after them.", "values": {"refractive_index_at_long_wavelengths": 1.9, "electronic_permittivity": 3.61, "refractive_index_at_589_nm": 1.96, "refractive_index_at_589_nm_by_polarisation": {"along a": 1.95, "along b": 1.9, "along c": 2.03}, "birefringence_at_long_wavelengths": 0.103, "birefringence_at_589_nm": 0.133, "abbe_number": 17, "onset_of_direct_absorption_at_1_per_μm_eV": 3.17, "onset_above_band_gap_eV": 0.24, "onset_of_direct_absorption_at_10_per_μm_eV": 3.89, "direct_absorption_at_589_nm_per_μm": 0, "efficiency_of_an_ideal_solar_cell_0.5_μm_thick_by_direct_absorption_percent": 3.4}, "structure": {"cell": {"a": 3.717, "b": 13.67, "c": 12.953}, "sites": [["Cs", "4c", 0, 0.0791, 0.25], ["Ba", "8f", 0, 0.3711, 0.0406], ["Co", "4c", 0, 0.8015, 0.25], ["O", "4a", 0, 0, 0], ["O", "4c", 0, 0.3692, 0.25], ["O", "8f", 0, 0.2553, 0.625]], "relaxed_in": "r²SCAN+U (U = 2.3 eV on Co)", "starting_structure": "a calculated one from the Alexandria database"}, "ground_state": {"method": "r²SCAN+U", "program": "dft", "energy_above_hull_meV_per_atom": 45, "magnetic_order": "antiferromagnetic"}, "notes_on_the_results": {"notes": ["Every transition is moved up by 1.38 eV, which makes the least direct gap 2.99 eV, as in HSE06. The band gap in HSE06 is 2.93 eV, and without phonons nothing is absorbed between the two.", "The transition across r²SCAN+U's least direct gap is forbidden or nearly so: its Kane energy 2|p|²/m is under 0.01 eV. The first transition at that point whose mean Kane energy is 1 eV or more lies 2.50 eV higher.", "Some polarisation reaches 1 per μm at 3.03 eV, and at 3.23 eV all of them do, a spread of 0.20 eV. By axis, it is first reached at 3.23 eV along a, 3.21 eV along b and 3.03 eV along c.", "Up to 10 eV, the mean ε₂, smoothed by 0.1 eV, has 6 peaks, of which the lowest in energy and the most prominent are 1.6 at 4.2 eV, 2.0 at 4.9 eV, 2.8 at 6.4 eV and 3.1 at 7.7 eV.", "Sunlight (AM1.5G) offers 2.3 mA/cm² above the band gap of 2.93 eV, of which a film 500 nm thick on a mirror, with no reflection at its front, absorbs 1.4 by direct transitions. With only the radiative loss of a perfect absorber with that gap, a film's efficiency would be 3.4%.", "The order of its spins splits polarisations that the given structure makes alike, so the spread of the onsets is unsure, and the birefringence may owe something to that order."]}, "run_times": {"this_property": ["HSE06 single point with band energies (32 atoms, 12 k-points, bands at 7 k-points, spin-polarised): 2.3 min on 32 vCPUs (Intel Xeon).", "r²SCAN+U single point with independent-particle optics (32 atoms, 90 k-points, 325 bands, k·p interpolation between the k-points, spin-polarised): 3.5 min on 16 vCPUs (AMD EPYC).", "r²SCAN+U single point with independent-particle optics (32 atoms, 90 k-points, 1 k-point for the optics, 112 empty bands, spin-polarised): 2.2 min on 16 vCPUs (Intel Xeon).", "Together these used 2.8 vCPU-hours."]}}